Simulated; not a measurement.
{"formula": "Li3VF6", "space_group": "C2/c", "property": "relaxed structure and formation energy", "method": {"name": "r²SCAN+U (U = 1 eV on V)", "program": "dft", "known_error": "On oxides and halides with a U in our tests, it missed measured formation enthalpies by 0.03 eV per atom and volumes by 1% on average. Its competing phases and elements may have used any of our builds. Put on one zero, their energies agreed within 0.13 meV per atom in nine of ten, but about one magnetic run in fifty ended in another state."}, "notes": ["A learned potential took the relaxation's first steps, and DFT finished it. No distortion of lower symmetry was looked for, except any that an order of spins or orbitals brings, so the crystal may be unstable against one.", "The hull is built from a list of measured and predicted phases of these elements, in the same method. Most of those were relaxed by a learned potential and then loosely by DFT, which in a few left the potential's cell as it was.", "The energies of the metals with a U, and of O₂, F₂ and Cl₂, each have a shift that is fitted to measured formation enthalpies.", "In our tests on fluorides of Cr and Co, the method favoured the metal's higher valence by about 0.2 eV per metal atom, which bears on the energy above the hull.", "A label such as Li1 counts that element's sites, in the structure's order.", "The formation energy is relative to bcc Li, V's fitted energy and F₂'s fitted energy.", "In our tests on five chlorides and bromides, the gap in r²SCAN with a U was up to 1.5 eV too narrow. We have tested no fluoride, whose gap may be several eV too narrow.", "r²SCAN+U can choose the wrong magnetic order, or give one to a crystal that really has none."], "caution": "Some of these results are doubtful; see the notes after them.", "structure": {"cell": {"a": 14.233, "b": 8.624, "c": 10.052, "beta": 96.78}, "sites": [["Li", "4e", 0, 0.1869, 0.25], ["Li", "8f", 0.0225, 0.3497, 0.5268], ["Li", "8f", 0.1415, 0.1497, 0.7759], ["Li", "8f", 0.1687, 0.3081, 0.047], ["Li", "8f", 0.202, 0.1444, 0.4296], ["V", "4a", 0, 0, 0], ["V", "8f", 0.1622, 0.4983, 0.2923], ["F", "8f", 0.0732, 0.0045, 0.1714], ["F", "8f", 0.0737, 0.1726, 0.4313], ["F", "8f", 0.0784, 0.1626, 0.9399], ["F", "8f", 0.0812, 0.4849, 0.9395], ["F", "8f", 0.09, 0.3399, 0.1923], ["F", "8f", 0.0969, 0.338, 0.6916], ["F", "8f", 0.2335, 0.3353, 0.8852], ["F", "8f", 0.2421, 0.3455, 0.3912], ["F", "8f", 0.2493, 0.0225, 0.8472]], "relaxed_in": "r²SCAN+U (U = 1 eV on V)", "before_relaxation": {"source": "a measured one from the Crystallography Open Database", "space_group": "C2/c", "cell": {"a": 14.405, "b": 8.688, "c": 10.082, "beta": 95.84}, "sites": [["Li", "4e", 0, 0.1919, 0.25], ["Li", "8f", 0.0224, 0.3499, 0.5305], ["Li", "8f", 0.1414, 0.1493, 0.7707], ["Li", "8f", 0.1681, 0.2936, 0.0494], ["Li", "8f", 0.2014, 0.1437, 0.4296], ["V", "4a", 0, 0, 0], ["V", "8f", 0.1621, 0.4985, 0.2929], ["F", "8f", 0.0729, 0.004, 0.1679], ["F", "8f", 0.0731, 0.1686, 0.4319], ["F", "8f", 0.0775, 0.1613, 0.938], ["F", "8f", 0.0793, 0.4884, 0.9335], ["F", "8f", 0.0922, 0.3398, 0.1921], ["F", "8f", 0.0933, 0.3395, 0.6908], ["F", "8f", 0.2315, 0.3361, 0.8868], ["F", "8f", 0.2392, 0.346, 0.3924], ["F", "8f", 0.2479, 0.0196, 0.8407]]}}, "values": {"formation_energy_eV_per_atom": -3.205, "energy_above_hull_meV_per_atom": 0, "band_gap_eV": 1.83, "gap_is_direct": true, "least_direct_gap_eV": 1.83, "density_g_per_cm3": 3.02, "volume_Å3_per_atom": 10.21, "magnetic_order": "ferromagnetic", "kind_of_order_is_decided_in_this_method": false, "net_moment_μB_per_formula_unit": 2.0, "dimensions_of_bonding": 3, "is_polar": false, "nearest_neighbours_Å": {"Li–F": 1.83, "V–F": 1.91}, "neighbours": {"Li1 and Li4": "6 F at 1.92 to 2.17 Å [LiF₆ octahedron, uneven bonds, angles 79 to 106°]", "Li2": "6 F (5 at 1.86 to 2.21 and 1 at 2.57 Å) [LiF₆ octahedron, uneven bonds, angles 76 to 104°]", "Li3": "6 F (4 at 1.89 to 1.97 and 2 at 2.27 to 2.50 Å) [LiF₆ octahedron, uneven bonds, angles 73 to 104°]", "Li5": "4 F (1 at 1.83, 1 at 1.84 and 2 at 1.88 Å) [LiF₄, with angles of 93 to 122°]", "V1 and V2": "6 F at 1.91 to 2.00 Å [VF₆ octahedron, angles 84 to 97°]", "F1 and F6": "2 Li at 1.86 to 2.09 Å and 1 V at 1.91 Å", "F2 and F9": "3 Li at 1.83 to 2.08 Å and 1 V at 1.99 to 2.00 Å", "F3": "1 V at 1.93 Å and 3 Li (1 at 1.97, 1 at 2.02 and 1 at 2.21 Å)", "F4": "3 Li (1 at 1.92, 1 at 1.94 and 1 at 2.17 Å) and 1 V at 1.99 Å", "F5": "1 V at 1.92 Å and 3 Li (1 at 1.96, 1 at 1.97 and 1 at 2.57 Å)", "F7": "3 Li (1 at 1.92, 1 at 1.98 and 1 at 2.27 Å) and 1 V at 1.93 Å", "F8": "3 Li (2 at 1.88 and 1 at 2.50 Å) and 1 V at 1.94 Å"}, "shortest_distances_of_other_pairs_Å": {"Li–Li": 2.6, "Li–V": 2.97}, "lowest_mixture_of_other_formulas": [{"formula": "Li2VF5", "space_group": "C2/c", "share_of_atoms": 0.8, "formation_energy_eV_per_atom": -3.203, "structure_is_from": "the Materials Project"}, {"formula": "LiF", "space_group": "Fm-3m", "share_of_atoms": 0.2, "formation_energy_eV_per_atom": -3.182, "structure_is_from": "the Materials Project"}], "energy_above_that_mixture_meV_per_atom": -6}, "measured": ["Measured at an unlisted temperature: a = 14.405 Å, b = 8.688 Å, c = 10.082 Å and β = 95.84° (Zeitschrift für Kristallographie 153, 201, 1980; COD 8103577). The relaxed volume is 2.4% smaller. In the measured cell, the relaxed fractional coordinates put every atom within 0.13 Å of its measured place.", "Measured: volume 10.46 Å³/atom (diffraction)."], "notes_on_the_results": {"notes": ["The lowest orders that were compared lie within 1 meV per magnetic atom of each other, so in this method the crystal would order only below about 10 K, if at all, unless other pairs of spins couple more strongly.", "Through its 4 to 6 F, each Li shares a face with 0 to 1 Li, edges with 1 to 3 Li and 0 to 2 V, and corners with 3 to 6 Li (Li–F–Li 107 to 125°) and 2 to 4 V. Through its 6 F, V1 shares edges with 4 Li, and corners with 8 Li. Through its 6 F, V2 shares edges with 4 Li, and corners with 9 Li.", "Another structure of this formula, one from the Materials Project in space group R-3, lies 25 meV per atom above the crystal.", "The relaxed crystal is itself among the listed phases, one from the Materials Project, and the Materials Project or the COD lists a sample in its space group.", "The magnetic order is undecided, since the lowest states are too close to rank with confidence.", "Occupations of the d shells' natural orbitals, out of 1 for each spin, with U = 1 eV on V: V1, majority 0.99 × 2, 0.23, 0.18, 0.12 and minority 0.19, 0.16, 0.10, 0.07 × 2; V2, majority 0.99 × 2, 0.22, 0.18, 0.11 and minority 0.19, 0.17, 0.09, 0.07 × 2.", "The electrons with a U may settle in several states, and this is the lowest that a search found in this cell.", "The band gap is direct, at the zone-boundary point k = (1, 0, 0). Both edges of the gap belong to the majority spin. The valence bands are as high at the zone-boundary point k = (0.5, 0.5, 0), to within 0.01 eV. Here k is in the reciprocal axes of the conventional cell."]}, "run_times": {"relaxation_and_ground_state": ["The learned potential PET-OMat, first guess at the structure, which DFT may not use (60 atoms): 11 s on 4 vCPUs (Intel Xeon).", "r²SCAN+U single point, 33 runs: from 10 s (60 atoms, 16 k-points, spin-polarised, light settings) to 3.9 min (120 atoms, 50 k-points, spin-polarised) on 16 vCPUs, summing to 29 min.", "r²SCAN+U search for the lowest filling of the orbitals, 2 runs (60 atoms, 6 k-points, spin-polarised, light settings): 44 s to 2.4 min each on 16 vCPUs (AMD EPYC).", "r²SCAN+U relaxation (60 atoms, 18 k-points, spin-polarised, 11 steps): 68 s on 16 vCPUs (AMD EPYC).", "r²SCAN+U single point with band energies, 2 runs (60 atoms, 100 k-points, spin-polarised): 43 s (bands at 50 k-points) and 58 s (bands at 31 k-points) on 16 vCPUs.", "Together these used 9.3 vCPU-hours."]}}